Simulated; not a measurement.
{"formula": "Sr2YGaS5", "space_group": "Cmc2_1", "property": "surface energy and band edges", "of": {"face": "(0 0 1)", "terminations": ["half a plane of Sr, with half a plane of S at 0.09 Å and YS at 1.87 Å beneath it as cut", "half a plane of S, with half a plane of Sr at 0.09 Å and S at 1.20 Å beneath it as cut"]}, "method": {"name": "r²SCAN on a slab", "program": "dft"}, "notes": ["The cut isn't flat, but goes round some atoms.", "The cut breaks 12.8 Sr–S (2.98 to 3.38 Å) and 2.9 Y–S (2.68 Å) bonds per nm², for the two new faces together.", "The slab's two sides differ, so its energy and stress are their means, and any pair of numbers is in the order of the terminations.", "The slab is bare and stoichiometric. A learned potential (PET-OMat) chose its cut.", "The remaining notes are on the crystal's structure and ground state.", "The gap in r²SCAN is typically 20 to 30% too narrow, by our tests."], "caution": "Some of these results are doubtful; see the notes after them.", "structure": {"cell": {"a": 3.94, "b": 17.787, "c": 12.364}, "sites": [["Sr", "4a", 0, 0.1158, 0], ["Sr", "4a", 0, 0.126, 0.3568], ["Y", "4a", 0, 0.2069, 0.6545], ["Ga", "4a", 0, 0.4439, 0.2515], ["S", "4a", 0, 0.0438, 0.6482], ["S", "4a", 0, 0.2935, 0.0069], ["S", "4a", 0, 0.319, 0.3097], ["S", "4a", 0, 0.3542, 0.6755], ["S", "4a", 0, 0.4975, 0.9094]], "relaxed_in": "r²SCAN", "starting_structure": "a calculated one from the Alexandria database", "slab": {"atoms": 72, "thickness_A": 24.7, "surface_cell": {"a": 7.88, "b": 9.11, "gamma": 77.5}}}, "values": {"mean_surface_energy_J_per_m2": null, "ionisation_energy_eV": null, "electron_affinity_eV": null}, "ground_state": {"method": "r²SCAN", "program": "dft", "energy_above_hull_meV_per_atom": 19, "magnetic_order": "none"}, "notes_on_the_results": {"notes": ["As cut, the slab has an electric field inside, from a polar cut or from charge that passes between its sides, and it wasn't relaxed. Another termination of this face needn't have one. Such a field tilts a slab's levels, and makes its energy depend on its thickness. So its figures are unreliable, and none is given as a value."], "on_the_method": {"known_error": "None applies, since it gives no value."}}, "run_times": {"this_property": ["The learned potential PET-OMat, first guess at the structure, which DFT may not use (18 atoms): 10 s on 4 vCPUs (Intel Xeon).", "The learned potential PET-OMat, screening and relaxations of candidate slabs, 4 runs (at most 128 atoms): from 52 s (1 face) to 8.0 min (15 faces) on 16 vCPUs (AMD EPYC), summing to 12 min.", "r²SCAN relaxation in a fixed cell, 4 runs (cell with vacuum): from 28 s (36 atoms, 10 k-points, 6 steps) to 3.6 min (162 atoms, 2 k-points, 7 steps) on 16 vCPUs (AMD EPYC), summing to 5.7 min.", "r²SCAN single point, 20 runs: from 14 s (18 atoms, 52 k-points) to 8.5 min (108 atoms, 28 k-points, cell with vacuum) on 16 vCPUs (AMD EPYC), summing to 34 min.", "r²SCAN single point, 4 runs: from 21 s (18 atoms, 48 k-points) to 31 s (36 atoms, 4 k-points, cell with vacuum) on 4 vCPUs, summing to 1.8 min.", "r²SCAN single point with band energies, 2 runs (cell with vacuum): 95 s (54 atoms, 12 k-points, bands at 21 k-points) and 7.4 min (162 atoms, 4 k-points, bands at 12 k-points) on 16 vCPUs (AMD EPYC).", "r²SCAN single point with band energies, 2 runs (18 atoms, bands at 1 k-point): 17 s (20 k-points) and 19 s (24 k-points) on 4 vCPUs (AMD EPYC).", "HSE06 single point, 3 runs: from 23 s (18 atoms, 24 k-points) to 2.2 min (108 atoms, 1 k-point, cell with vacuum) on 16 vCPUs (AMD EPYC), summing to 3.8 min.", "Together these used 17 vCPU-hours.", "These runs were for 6 cuts of its faces together."]}}